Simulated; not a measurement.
{"formula": "La(HCO2)3", "space_group": "R3m", "property": "spin–orbit splittings at the band edges", "method": {"name": "r²SCAN with spin–orbit coupling", "program": "dft", "known_error": "In our tests on 11 semiconductors with no atom heavier than tellurium, r²SCAN's split-off energies were typically 5% under the measured ones (in Carrier and Wei, arXiv:cond-mat/0403409), while its gaps are usually too narrow, and its spin splittings have had only one test against measurement (Sakano et al., arXiv:1205.3005)."}, "notes": ["The bands, and so the gap, were made self-consistent with spin–orbit coupling, with no atom moved.", "Coordinates of k are in the reciprocal axes of the conventional cell.", "The remaining notes are on the crystal's structure and ground state.", "The gap in r²SCAN is typically 20 to 30% too narrow, by our tests."], "values": {"r²SCAN_gap_without_the_coupling_eV": 4.75, "r²SCAN_gap_with_the_coupling_eV": 4.73, "valence_top_at": "near k = (0, 0, 0.5)", "conduction_bottom_at": "zone-boundary point k = (0, 1, 0.5)", "valence_spin_splitting_meV": 3, "conduction_spin_splitting_meV": 0, "conduction_spin_splitting_coefficient_α_eV_Å": 0.06}, "structure": {"cell": {"a": 10.729, "c": 4.171}, "sites": [["La", "3a", 0, 0, 0], ["H", "9b", 0.1616, 0.8384, 0.4569], ["C", "9b", 0.1805, 0.8195, 0.2071], ["O", "9b", 0.135, 0.865, 0.9861], ["O", "9b", 0.248, 0.752, 0.1638]], "relaxed_in": "r²SCAN", "starting_structure": "a calculated one from the Materials Project"}, "ground_state": {"method": "r²SCAN", "program": "dft", "energy_above_hull_meV_per_atom": 123, "magnetic_order": "none"}, "notes_on_the_results": {"notes": ["Without the coupling, neither edge is a threefold level that lies clear of the other bands, so no split-off energy is given.", "Spins at the valence edge: the band's two branches lie 2.8 meV apart. The edge is a valley away from the k-points at which time reversal makes them meet, so it has no linear coefficient.", "Spins at the conduction edge: the band's two branches lie within 1 meV of each other. Near the zone-boundary point k = (0, 1, 0.5) they part by 2αk, with a linear coefficient α of 0.06 eV Å along [0 0 1] and next to nothing across it. The two branches carry next to no spin."]}, "run_times": {"this_property": ["r²SCAN+SOC single point with band energies (13 atoms, 112 k-points, with a search for the band edges over many further k-points): 16 s on 16 vCPUs (AMD EPYC)."]}}